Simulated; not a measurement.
{"formula": "In2SnO5", "space_group": "Cmcm", "property": "point defect", "of": {"defect": "Sn vacancy"}, "method": {"name": "HSE06 supercell at one k-point, with the atoms held where r²SCAN left them after a search in PBEsol, and corrected for its size", "program": "VASP 6.6.1, with our DFT code for the band gap and the permittivities, and pydefect 0.10.1 for the correction"}, "notes": ["Charges from +4 to −4 were calculated, in a supercell of 80 atoms whose images lie 10.5 Å apart. There, at one mean-value k-point, away from Γ, VASP relaxed 68 defect structures with PBEsol, and then, with r²SCAN, the best at each charge that the defect held. A relaxation stops, often at its first step in the second functional, once it is predicted to gain under 4 meV more in the first or 8 meV in the second, and that gain is counted. One that runs out of steps may have up to 50 meV left. The size correction (after Kumagai and Oba) uses a static permittivity of 8.4 to 12.8 by axis.", "At a charge of −2 or above, the vacancy's holes can bond the anions around it in many ways. So further starting structures brought those anions together, or moved one towards the empty site. The most promising new structures, if any, were also relaxed in r²SCAN, and count where it finds them clearly lower. A still lower one isn't ruled out.", "Each charge's spin was chosen at a k-point that splits degenerate levels, and in PBEsol unless another came close there, so a higher one may be the true one. Only the nearest neighbours are listed, so longer bonds may be left out.", "The remaining notes are on the crystal's structure and ground state.", "The gap of an oxide of Zn, Cd, In or tetravalent Sn in r²SCAN is often half the real one."], "caution": "Some of these results are doubtful; see the notes after them.", "structure": {"cell": {"a": 4.019, "b": 10.726, "c": 10.5}, "sites": [["Sn", "4c", 0, 0.182, 0.25], ["In", "8f", 0, 0.1379, 0.5668], ["O", "4c", 0, 0.7451, 0.25], ["O", "8f", 0, 0.0503, 0.1158], ["O", "8f", 0, 0.2995, 0.0866]], "relaxed_in": "r²SCAN", "starting_structure": "a guess, made by putting other elements into a known structure and scaling its cell"}, "values": {"host_band_gap_eV": 2.92, "stable_charges": null, "transition_levels": [{"charges": "+3/+1", "above_valence_band_eV": null, "below_conduction_band_eV": null}, {"charges": "+1/0", "above_valence_band_eV": 1.27, "below_conduction_band_eV": 1.66}, {"charges": "0/-1", "above_valence_band_eV": 1.46, "below_conduction_band_eV": 1.47}]}, "ground_state": {"method": "r²SCAN", "program": "our DFT code", "energy_above_hull_meV_per_atom": 58, "magnetic_order": "none"}, "notes_on_the_results": {"notes": ["VASP then ran HSE06 on eight of the defect's structures and on the perfect cell, with the atoms held. Those are the states that were stable in r²SCAN or might become so, and the hybrid hasn't tested any other charge. The valence-band top is the perfect cell's highest level, moved by r²SCAN's step from its k-point to the true top, and the gap of 2.9 eV is HSE06's by our DFT code. These values leave out spin–orbit coupling, which hardly changes the ground state's gap.", "The study in r²SCAN has these doubts. The closed shell at a charge of +2 came out unstable beside a stable open one, from whose structure it wasn't started. So a lower form or spin of it may have been missed, and its energy and levels aren't settled. With the Fermi level at the conduction-band bottom, In on Sn's site and a distant vacancy of In together cost 1.4 eV less, so there this vacancy may turn into such a pair. The hybrid ran only on its structures, so a level beside a charge of +2 isn't settled here either.", "As the Fermi level rises through the gap, the defect's charge seems to go from +3 to +1, then 0, then −1. (+3/+1) isn't settled, and came out 0.76 eV above the valence-band top and 2.16 eV below the conduction-band bottom. It takes more than one electron at once (negative U), and there the charge +2 lies 1.00 eV higher. (+1/0) lies 1.27 eV above the valence-band top and 1.66 eV below the conduction-band bottom. (0/−1) lies 1.46 eV above the valence-band top and 1.47 eV below the conduction-band bottom.", "Counting from the valence-band top, the study from r²SCAN's energies, in the same gap, has (+3/+1) at 0.54 eV; (+1/0) at 1.11 eV; (0/−1) at 1.49 eV. Not all of that study's levels are settled.", "At a charge of −1, with one unpaired electron and 98% of the atoms' spin on two O, its 6 nearest O (at first 1.99 to 2.13 Å away) move by up to 0.3 Å outwards and 0.2 Å inwards, and two O have formed a bond of 1.35 Å. At a charge of 0, with two unpaired electrons and 93% of the atoms' spin on two O, one O atom nearby moves 1.0 Å, and then has 1 O at 1.23 Å, while one other O atom moves 0.9 Å. At a charge of +1, with one unpaired electron and 97% of the atoms' spin on three O, one O atom nearby moves 2.4 Å, into the empty site, and then has 2 O at 1.36 Å. At a charge of +3, with one unpaired electron and 98% of the atoms' spin on two O, one O atom nearby moves 2.2 Å, into the empty site, and then has 2 O at 1.45 to 1.48 Å, and 5 atoms have between them formed 3 O–O bonds of 1.32 to 1.48 Å.", "At a charge of −1, HSE06 leaves a force of 1.9 eV/Å, net of any in the perfect cell, on an atom, so that state might gain up to some tenths of an eV by relaxing.", "The charge 0 is stable by only 0.09 eV, which is within this method's error, so it may not be stable at all. HSE06 often makes so wide a gap too narrow, by a few tenths of an eV or, in the widest, by over 2 eV, so levels may lie further from one edge or both than is given, and one just inside the true gap may be missed."], "on_the_method": {"known_error": "This sort of defect wasn't checked systematically, but donors' levels deeper than 0.1 eV were 0.3 eV from measured ones on average, and anion vacancies' 0.5 eV."}}, "run_times": {"this_property": ["Our DFT code, r²SCAN single point (16 atoms, 48 k-points): 8 s on 4 vCPUs (AMD EPYC).", "Our DFT code, HSE06 single point with band energies (16 atoms, 81 k-points, bands at 3 k-points): 2.0 min on 16 vCPUs (AMD EPYC).", "Our DFT code, r²SCAN single point with band energies (16 atoms, 96 k-points, bands at 4 k-points): 9 s on 4 vCPUs (AMD EPYC).", "Our DFT code, r²SCAN DFPT Γ-point phonons, permittivity and Born charges with their ground state (16 atoms, 80 k-points, further k-points of its own for the field's response): 72 s on 16 vCPUs (AMD EPYC).", "pydefect, finite-size charge corrections, 73 runs: 2 to 4 s each on 4 vCPUs, summing to 3.1 min.", "Its runs, timed or not, include those on the perfect crystal, and the semilocal search for the defect's structures."]}}